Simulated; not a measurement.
{"formula": "NiPd6Ga2", "space_group": "Fmmm", "property": "electric field gradients and quadrupole couplings", "method": {"name": "r²SCAN", "program": "our DFT code", "known_error": "In our tests on 74 crystals, none a known magnet or with a U, 83 quadrupole couplings lay typically 10% from the measured ones, but small ones can be far off, and in four salts with nearly degenerate d orbitals Fe's Mössbauer splittings were mostly 1.6 to 3 times too large."}, "notes": ["The gradients are for atoms at rest. Vzz is the tensor's principal value of largest size. A coupling is the size of eQVzz/h, for the isotope's tabulated quadrupole moment Q (Stone, IAEA, INDC(NDS)-0833, 2021). A site's number counts its element's sites in the structure's order.", "The gradient at Ni is less sure than the known error says. In our repeats of gradients over 0.3 × 10²¹ V/m² that passed our other checks, our DFT code's and VASP's sizes differed by over a quarter at 17 of 48 sites of Ni and 12 of 44 of Ir, against 4% of all others.", "The gradients are those of the magnetic state, whose order, uneven filling of the orbitals or slight distortion can give a site a gradient or an asymmetry that the structure's symmetry forbids. Where it makes a site's atoms differ, the largest is given. An NQR line leaves out the hyperfine field of that order, which would split it.", "The remaining notes are on the crystal's structure and ground state.", "r²SCAN can give a metal moments that are too large, or that the real one lacks, and can choose the wrong order."], "caution": "Some of these results are doubtful; see the notes after them.", "structure": {"cell": {"a": 4.061, "b": 10.248, "c": 12.29}, "sites": [["Ni", "4a", 0, 0, 0], ["Pd", "8h", 0, 0.3415, 0], ["Pd", "16m", 0, 0.1512, 0.1691], ["Ga", "8i", 0, 0, 0.3432]], "relaxed_in": "r²SCAN", "starting_structure": "a calculated one from the Alexandria database"}, "values": {"sites": {"Ni": {"Vzz_1e21_V_per_m2": -6.42, "asymmetry": 0.74, "isotope": "61Ni", "quadrupole_coupling_size_MHz": 25.1, "highest_NQR_line_MHz": 13.7}, "Pd1": {"Vzz_1e21_V_per_m2": 2.24, "asymmetry": 0.48, "isotope": "105Pd", "quadrupole_coupling_size_MHz": 35.8, "highest_NQR_line_MHz": 10.3}, "Pd2": {"Vzz_1e21_V_per_m2": -2.34, "asymmetry": 0.73, "isotope": "105Pd", "quadrupole_coupling_size_MHz": 37.3, "highest_NQR_line_MHz": 10.3}, "Ga": {"Vzz_1e21_V_per_m2": -1.96, "asymmetry": 0.86, "Vzz_axis": "along b", "isotope": "69Ga", "quadrupole_coupling_size_MHz": 8.11, "highest_NQR_line_MHz": 4.53}}}, "ground_state": {"method": "r²SCAN", "program": "our DFT code", "energy_above_hull_meV_per_atom": 26, "magnetic_order": "antiferromagnetic"}, "notes_on_the_results": {"notes": ["By Löwdin's projections, Ga's p orbital along the axis of Vzz holds 0.79 electrons, and the two across it 0.72 each on average. These counts move charge from anions to cations, so they compare only between sites with like neighbours, and to about 0.03 electron. In our tests an imbalance of under 0.2 electron followed the gradient poorly.", "The gradient at Pd1 and Pd2 is what is left of large parts that cancel. In our repeats of gradients over 0.3 × 10²¹ V/m² that passed our other checks, our DFT code's and VASP's sizes differed by over a quarter at 3 of 36 sites of Pd and 12 of 55 of Pt.", "At Ni, Pd1 and Pd2, a coarser mesh of k-points may change the gradient by up to a quarter, or by 0.04 × 10²¹ V/m² where it is small.", "Where the asymmetry is near 1, Vzz's sign and axis say little."]}, "run_times": {"this_property": ["Our DFT code, r²SCAN single point with electric field gradients, 2 runs (18 atoms, spin-polarised): 2.1 min (800 k-points) and 2.4 min (384 k-points) on 16 vCPUs.", "Our DFT code, r²SCAN single point (18 atoms, 384 k-points, spin-polarised): 2.1 min on 16 vCPUs (AMD EPYC).", "Together these used 1.8 vCPU-hours."]}}